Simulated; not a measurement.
{"formula": "Rb2Ag2PaTe4", "space_group": "C2/m", "property": "magnetic ground state among collinear orders", "method": {"name": "r²SCAN+rVV10", "program": "dft", "known_error": "On compounds of Ce, Yb and the actinides in our tests, it told rightly whether a magnet has a net moment or is an antiferromagnet in 29 of 41, and gave moments to 30 of 43 that have no magnetic order. Its competing phases and elements may have used any of our builds. Put on one zero, their energies agreed within 0.13 meV per atom in nine of ten, but about one magnetic run in fifty ended in another state."}, "notes": ["The moments are spins alone, and a site's is that within a sphere whose radius is about 0.4 of its atom's shortest bond.", "The values with spin–orbit coupling rest on a further run, with no atom moved and the spins started along c. All the others leave it out.", "Few compounds of Pa have been made, so a missing competing phase is likelier than usual.", "A partly filled 5f shell has several states in r²SCAN, and a calculation can end in one that is up to 0.1 eV per atom above the lowest, with another gap and another ranking of the magnetic orders.", "The moments on protactinium are the spins alone, without the orbital moment, which opposes the spin and is usually as large or larger. The real moments on protactinium, and their order, may be quite different, or they may vanish.", "The fillings of the 5f orbitals in these states weren't compared, so some of the difference between them may not be a coupling of the spins.", "With moments on an open 5f shell, the gap in r²SCAN+rVV10 was typically one to two thirds of HSE06's in our tests, both without spin–orbit coupling, which may narrow them.", "With spin–orbit coupling a gap in r²SCAN+rVV10 is usually too narrow, so it needn't be nearer the real one than the gap without."], "caution": "Some of these results are doubtful; see the notes after them.", "structure": {"cell": {"a": 16.398, "b": 4.522, "c": 8.607, "beta": 109.73}, "sites": [["Rb", "4i", 0.1347, 0, 0.5721], ["Ag", "4i", 0.3152, 0, 0.0116], ["Pa", "2a", 0, 0, 0], ["Te", "4i", 0.1964, 0, 0.196], ["Te", "4i", 0.4861, 0, 0.24]], "relaxed_in": "r²SCAN+rVV10", "starting_structure": "a calculated one from the Alexandria database"}, "values": {"magnetic_order": "antiferromagnetic", "kind_of_order_is_decided_in_this_method": true, "net_moment_μB_per_formula_unit": 0.0, "site_moments_μB": {"Pa": [1.08, -1.08]}, "with_spin_orbit": {"sizes_of_spin_moments_μB": {"Pa": 0.98}}, "without_it_on_the_same_k_points": {"sizes_of_spin_moments_μB": {"Pa": 1.08}}, "list_of_orders": [{"order": "the ground state's order (spins opposed in all of the Pa–Pa pairs at 4.47 Å, half at 8.47 Å and all at 8.67 Å)", "energy_meV_per_magnetic_atom": -64}, {"order": "spins opposed in all of the Pa–Pa pairs at 4.47 Å, half at 8.47 Å and none at 8.67 Å", "energy_meV_per_magnetic_atom": -64}, {"order": "spins opposed in none of the Pa–Pa pairs at 4.47 Å, all at 8.47 Å and all at 8.67 Å", "energy_meV_per_magnetic_atom": -0.7}, {"order": "spins opposed in none of the Pa–Pa pairs at 4.47 Å, all at 8.47 Å and none at 8.67 Å", "energy_meV_per_magnetic_atom": -0.4}, {"order": "parallel spins", "energy_meV_per_magnetic_atom": 0}]}, "ground_state": {"method": "r²SCAN+rVV10", "program": "dft", "energy_above_hull_meV_per_atom": 0}, "notes_on_the_results": {"notes": ["By their coarse meshes of k-points, the list's energies can be several meV off.", "Spins are opposed in all of the Pa–Pa pairs at 4.52 Å. The spins form alternating (1 1 −1) layers, 4.0 Å apart.", "This is the lowest state found from seven collinear starts. The list's distances and energies, per Pa, are from rougher runs with fewer k-points, on the structure relaxed from parallel spins. With the two compared states relaxed and with the full k-points, this state lies 71 meV per Pa below parallel spins. The list leaves out further states, from −0.2 up. In the list, the state at 0 is a metal.", "The ground state's band edges weren't searched for again with spin–orbit coupling, so its gap with that may be too wide."]}}